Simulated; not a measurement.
{"formula": "Mg4PdAu3", "space_group": "R-3m", "property": "surface energy and work function", "of": {"face": "(1 0 -1 1)", "termination": "half a plane of Au, with Mg at 0.49 Å, Au at 0.97 Å, Mg at 1.47 Å and Pd at 1.95 Å beneath it as cut"}, "method": {"name": "r²SCAN on a slab", "program": "dft", "known_error": "In our r²SCAN tests, work functions were 0.2 eV too low on average and up to 0.7 (37 faces of 16 crystals), and five elements' mean surface energies within 21% of measurement; compounds' are untested."}, "notes": ["The surface stress is rough: in our test on one face of a metal, it went from 0.8 to 1.9 N/m with the mesh and the thickness.", "The cut leaves half of one plane on each side, and a face that ends in a whole plane can have very different values.", "The cut breaks 28.6 Mg–Au (2.79 to 2.83 Å), 14.3 Mg–Mg (3.23 to 3.27 Å), 8.6 Au–Au (3.28 Å), 5.7 Mg–Pd (2.80 Å) and 5.7 Pd–Au (3.21 Å) bonds per nm², for the two new faces together.", "The slab is bare and stoichiometric. A learned potential (PET-OMat) chose its cut and starting positions, from which r²SCAN relaxed it. A reconstruction may have been missed, and no other thickness was tried.", "The values leave out spin–orbit coupling."], "values": {"surface_energy_J_per_m2": 1.19, "work_function_eV": 3.88, "tensile_surface_stress_averaged_over_directions_N_per_m": 0.9, "outer_atoms_move_out_from_slab_middle_A": {"Au": -0.25}}, "structure": {"cell": {"a": 4.578, "c": 22.526}, "sites": [["Mg", "6c", 0, 0, 0.1241], ["Mg", "6c", 0, 0, 0.3745], ["Pd", "3a", 0, 0, 0], ["Au", "3b", 0, 0, 0.5], ["Au", "6c", 0, 0, 0.2526]], "relaxed_in": "r²SCAN", "starting_structure": "a calculated one from the Alexandria database", "slab": {"atoms": 48, "thickness_A": 11.7, "surface_cell": {"a": 7.96, "b": 9.16, "gamma": 73.3}}}, "ground_state": {"method": "r²SCAN", "program": "dft", "energy_above_hull_meV_per_atom": 0, "magnetic_order": "none"}, "notes_on_the_results": {"notes": ["Another cut of this face gives 1.22 J/m², as the mean of its two sides."]}, "run_times": {"this_property": ["The learned potential PET-OMat, first guess at the structure, which DFT may not use (8 atoms): 15 s on 4 vCPUs (Intel Xeon).", "The learned potential PET-OMat, screening and relaxations of candidate slabs, 3 runs (at most 112 atoms): from 28 s (1 face) to 2.2 min (15 faces) on 16 vCPUs (Intel Xeon), summing to 3.3 min.", "r²SCAN relaxation in a fixed cell, 5 runs (cell with vacuum): from 14 s (16 atoms, 64 k-points, 5 steps) to 99 s (24 atoms, 64 k-points, 4 steps) on 16 vCPUs, summing to 4.4 min.", "r²SCAN single point, 7 runs: from 33 s (32 atoms, 84 k-points, cell with vacuum) to 88 s (40 atoms, 60 k-points, cell with vacuum) on 16 vCPUs, summing to 6.9 min.", "r²SCAN single point, 3 runs: from 66 s (16 atoms, 144 k-points, cell with vacuum) to 3.1 min (8 atoms, 1,428 k-points) on 4 vCPUs (Intel Xeon), summing to 5.6 min.", "Together these used 4.3 vCPU-hours.", "These runs were for 5 cuts of its faces together."]}}